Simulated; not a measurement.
{"formula": "Cu2HgSiTeS3", "space_group": "Cm", "property": "large polarons", "method": {"name": "r²SCAN, by Fröhlich's model and Feynman's solution of it, from the band masses, the Born charges and the vibrations at Γ", "program": "dft", "known_error": "In our tests on six simple semiconductors and halides, the electrons' coupling lay within 20% of the value that follows from measurements in five (listed by Devreese, arXiv:cond-mat/0004497) and was half of it in CuCl (whose measured phonon we took from memory), and holes, edges of d or f bands and compounds of Pb, Bi or Po weren't tested."}, "notes": ["Spin–orbit coupling is left out. Where an edge is made of the levels of Hg or Te, other than s levels, it can change that carrier's mass severalfold, and the other values change with the mass.", "Masses are in electron masses, at the polar phonons' energy from each band edge, and α is the Fröhlich coupling. The model leaves out short-range forces, which can trap a carrier whatever its α.", "Here k is in the reciprocal vectors of the cell that is given.", "The remaining notes are on the crystal's structure and ground state.", "r²SCAN puts Cu's and Ag's filled d levels too high, so such a compound's gap is typically 0.6 to 1.1 eV too narrow, and can close."], "caution": "Some of these results are doubtful; see the notes after them.", "values": {"electron_frohlich_coupling": null, "electron_polaron_binding_meV": null, "electron_polaron_mass_m_e": null, "hole_frohlich_coupling": null, "hole_polaron_binding_meV": null, "hole_polaron_mass_m_e": null, "mean_longitudinal_polar_phonon_meV": null}, "structure": {"cell": {"a": 8.026, "b": 7.975, "c": 6.559, "beta": 125.86}, "sites": [["Cu", "4b", 0, 0.2242, 0], ["Hg", "2a", 0.4974, 0, 0.4831], ["Si", "2a", 0.9566, 0, 0.454], ["Te", "2a", 0.341, 0, 0.7563], ["S", "2a", 0.8876, 0, 0.7272], ["S", "4b", 0.348, 0.2834, 0.2122]], "relaxed_in": "r²SCAN", "starting_structure": "a calculated one from the Open Quantum Materials Database"}, "ground_state": {"method": "r²SCAN", "program": "dft", "energy_above_hull_meV_per_atom": 91, "magnetic_order": "none"}, "notes_on_the_results": {"notes": ["A polar vibration is so soft that the coupling depends on small errors in the forces. The lowest polar one lies at 30 cm⁻¹, and its kinetic energy is 58% Hg, 20% Cu and 16% Te. Adding (2.5 meV)² to the square of each vibration's energy changes the coupling by more than our limit of 8%.", "ε∞ is 9.55 and ε₀ is 15.6, and 1/ε∞ − 1/ε₀, as a mean over directions, is 0.0394. The longitudinal polar modes that screen most lie between 4 and 61 meV. One mean stands for them only roughly. Of all this, only ε∞ counts as a value.", "Electrons, at Γ: the conductivity mass is 0.16, and α uses ⟨√m⟩² = 0.16. Summed over the polar modes, α is 0.52, and with a mean phonon of 16 meV the length √(ħ/2mω) is 38.3 Å. The polaron is bound by 8.5 meV, and its mass is 0.17. None of these numbers for the electrons counts as a value, since they rest on that soft vibration, and since in r²SCAN another valley at the zone-boundary point k = (0, 1, 0), or a flat stretch of the band, lies within 0.05 eV of their edge, and the model leaves that out.", "Holes, at a point near k = (0.82, 0, −0.3): the conductivity mass is 0.85, and α uses ⟨√m⟩² = 1.1. Summed over the polar modes, α is 1.22, and with a mean phonon of 17 meV the length √(ħ/2mω) is 14.1 Å. The polaron is bound by 21.2 meV, and its mass is 1.3. With the band's anisotropy, the coupling is taken to add to the polaron's mass as α = 2.05 would in a round band. By direction and band, the masses run from about 0.40 to 11 or more, so one mass stands for them only roughly. None of these numbers for the holes counts as a value, since they rest on that soft vibration, and since in r²SCAN another valley at a point near k = (0.01, 0.04, −0.01), or a flat stretch of the band, lies within 0.05 eV of their edge, and the model leaves that out.", "With so narrow a calculated gap, ε∞ and a light band's mass can be far off, and the polarons' values with them."]}, "run_times": {"this_property": ["r²SCAN DFPT Γ-point phonons, permittivity and Born charges with their ground state (8 atoms, 245 k-points, further k-points of its own for the field's response): 90 s on 16 vCPUs (AMD EPYC).", "r²SCAN single point with band energies, 6 runs (8 atoms, 128 k-points): from 10 s (bands at 5 k-points) to 25 s (bands at 105 k-points) on 4 vCPUs (AMD EPYC), summing to 85 s.", "r²SCAN single point with band energies (8 atoms, 128 k-points, bands at 196 k-points): 17 s on 16 vCPUs (AMD EPYC).", "Together these used 34 vCPU-minutes."]}}